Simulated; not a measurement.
{"film": "amorphous InGaZnO₄ of low density (4.75 g/cm³)", "defect": "one added H", "method": "Plane-wave PAW DFT in VASP 6.6.1, with the potentials In_d, Ga_d_GW, Zn, O and H, at 450 eV, in a periodic amorphous cell of about 72 metal atoms, made self-consistent at the one k-point (¼, ¼, ¼). Each run begins with a rough one in PBEsol, which in a charged cell gives a BRMIX warning, as it starts from neutral atoms. Every run is a single point at a structure that r²SCAN relaxed in our DFT code, in a cell that a learned potential had quenched. A defect's structure is a minimum from a search about one site. It needn't be the lowest there, nor its charge the stable one. The cell has one defect for about 100 O, and a uniform background cancels any charge. Its O are matched to the perfect film's by the least movement, which also names any vacant site, and a distance from the defect is from the nearest of that site and its H. r²SCAN and LAK are meta-GGAs, and HSE06 is a screened hybrid. A shift is a core electron's binding energy, as XPS sees it, less its element's mean in the perfect cell. An initial-state shift has no hole, and is that of the depth of r²SCAN's 1s level, for the metals too. A shift with the hole comes from the cost in total energy of taking an electron from one atom's O 1s, In 3d, Ga 2p or Zn 2p shell and out of the cell, while the valence electrons relax, without spin, and the atoms and the other core electrons are held. That cost less the 1s level's depth is set against its mean over eight O, or two atoms of that metal, drawn at random from the perfect cell, and the difference is added to the initial-state shift. A defect's cell is aligned with the perfect one on the levels of the half of the atoms that lie furthest from the defect. The atoms described are any hydroxyl's O, the nearest metal to any H on metal and, where electrons are trapped, the nearby metal or pair of metals whose spheres gain most s electrons in r²SCAN. Beside an H, those must also match the metals that hold the electrons in our DFT code. If that leaves no O or no metal, the most changed one is added, which is that within 4 Å whose 1s level the defect moves most, up or down. In, Ga and Zn count as bonded to O within 2.65, 2.35 and 2.5 Å, and to H within 2.45, 2.2 and 2.25, and H to O within 1.3.", "film's_making": "The film is modelled by 8 cubic, periodic and stoichiometric cells of 168 atoms, with no surface and no hydrogen of their own. A learned potential cooled each from a melt, at 10 K/ps from 1,900 to 700 K, in a swollen box that it then released, which left it less dense, with wider voids. r²SCAN relaxed the cells to zero pressure, though a cube keeps a shear stress of about 1 GPa, and aged them: it put a vacancy (neutral, and +2) or a proton at each O, or a hydride beside each metal atom, relaxed, undid that and relaxed again, and kept any form that was over 0.04 eV lower with no O–O or metal–metal bond. A wider search can still find lower ones. A sputtered or ALD film isn't made so, and its structure may differ.", "known_errors": "An initial-state shift can have the wrong sign beside a defect: in our first 450 or so defects, r²SCAN's hole added 0.4 to 1.0 eV at a hydroxyl, and took 0.3 to 1.0 eV from a metal with trapped electrons, 0.2 ± 0.1 from a hydride's metal and 0.1 ± 0.2 from an O beside a vacancy. Beside a charged defect that was alone, with no free carriers, the shifts would be roughly 0.2 eV higher for each positive charge and lower for each negative one, which can be 100% of them, and that isn't added. The few drawn atoms leave the zero of the shifts with a hole unsure by about 0.04 eV, or 8% of a shift of 0.5 eV. In five defects' cells, a cutoff of 600 eV or four k-points moved r²SCAN's shifts by at most 0.01 eV, or 2% of their mean size. Between gases, such shifts were within about 5% of those of PySCF with all electrons, though each metal had only two or three gases. No larger cell was tried, and no second code has repeated a film.", "lab_check": "Against hydroxyls' measured O 1s shifts in eight crystalline hydroxides and oxyhydroxides, r²SCAN's were 14% (0.16 eV) off on average, mostly too small, which passes our bar of 25%. LAK's and HSE06's were 12% off. In amorphous InGaZnO₄, ZnGa₂O₄ and ZnAl₂O₄, seven separations of O 1s from a metal's line, less the same in that metal's own oxide, were 92% (0.23 eV) off in r²SCAN, which misses that bar, though the sources themselves scatter by 0.1 to 0.3 eV. The shifts of metal–metal bonds in GaSe and InSe had the right sign and were 33% too small, but are too few for a test. No shift at a vacancy or a hydride was checked.", "series": "XPS shifts: added H atoms in amorphous InGaZnO₄ of low density (4.75 g/cm³)", "cell": {"name": "cell 6, site 84", "atoms_with_no_defect": "In24 Ga24 Zn24 O96", "side_Å": 13.84, "film's_density_g/cm³": 4.75}, "charge": "−1", "hydrogen_is": "H on metal", "atoms_within_4_Å_of_the_defect_or_described_below,_by_their_numbers_in_this_cell,_xyz_in_Å": "H 168: 0.00 0.00 0.00; Ga 28: 1.50 0.25 0.32; O 141: -0.04 -1.44 2.30; O 159: 2.30 1.50 -0.69; O 167: 2.40 -1.38 0.64; O 84: 1.58 1.06 2.14; Ga 35: 0.59 -0.02 3.27; Zn 58: 1.52 -2.58 1.83; Zn 61: 0.10 2.67 2.29; Ga 38: -1.81 -1.64 2.63; O 83: 0.42 3.69 0.59; Ga 26: 2.11 3.17 -0.12; O 87: -3.09 -0.41 2.22; O 160: -0.72 1.30 3.59; O 90: -2.28 2.84 -1.65", "about_this_form": ["This form came from a search for H on metal, which usually isn't the lowest at this charge: in r²SCAN a hydroxyl beside a metal–metal bond is often lower.", "The film doesn't go back once this defect is undone, so its changes include a lasting rearrangement."], "atoms": [{"line": "O 1s of atom 159", "is": "the most changed O within 4 Å", "neighbours_(and_how_many_O_each_metal_has)": "Ga at 1.78 Å (4 O), Ga at 1.79 Å (3 O)", "from_the_defect_Å": 2.83, "in_the_perfect_film": "Ga at 1.85 Å (5 O), Ga at 1.85 Å (4 O), Zn at 2.08 Å (4 O)", "moved_from_there_Å": 0.8, "initial-state_shift_in_r²SCAN_eV": -1.53, "of_which_the_change_from_the_perfect_film_eV": -0.86, "shift_with_the_hole_eV": {"r²SCAN": -1.21, "LAK": -1.22, "HSE06": -1.23}}, {"line": "Ga 2p of atom 28", "is": "the nearest metal to an H on metal", "neighbours": "O at 1.79, 1.88 and 1.99 Å; H at 1.56 Å; nearest metal Ga at 3.02 Å", "from_the_defect_Å": 1.56, "in_the_perfect_film": "O at 1.85, 1.94, 1.96, 1.96 and 2.02 Å; nearest metal Ga at 2.77 Å", "moved_from_there_Å": 1.95, "initial-state_shift_in_r²SCAN_eV": -0.78, "of_which_the_change_from_the_perfect_film_eV": -0.45, "shift_with_the_hole_eV": {"r²SCAN": -0.73, "LAK": -0.77, "HSE06": -0.77}}], "other_atoms_within_4_Å": {"columns": "the atom (and its neighbours), its distance from the defect in Å, its initial-state shift in r²SCAN, and the change in that from the perfect film, in eV", "rows": ["O 141 (Ga2Zn) 2.72 0.22 -0.09", "O 167 (Ga2Zn) 2.84 -0.30 0.02", "O 84 (InGa2Zn) 2.86 0.08 0.14", "Ga 35 (4 O) 3.32 0.04 -0.03", "Zn 58 (4 O) 3.51 -0.36 -0.18", "Zn 61 (5 O) 3.52 0.23 -0.06", "Ga 38 (4 O) 3.59 0.26 0.00", "O 83 (InGaZn2) 3.76 0.37 -0.12", "Ga 26 (4 O) 3.81 -0.55 -0.21", "O 87 (GaZn2) 3.83 0.27 0.00", "O 160 (InGaZn2) 3.89 0.60 -0.11", "O 90 (InZn2) 3.99 -0.56 0.03"]}, "initial-state_shifts_in_r²SCAN_of_the_cell's_96_O": {"mean_change_from_the_perfect_film_of_the_8_within_4_Å_eV": -0.12, "greatest_eV": {"here": 1.07, "at_the_same_sites_in_the_perfect_film": 1.05}, "number_over_+0.8_eV": {"here": 2, "at_the_same_sites_in_the_perfect_film": 2}}, "rough_addition_to_the_shifts_beside_the_defect_if_it_were_alone,_with_no_background_or_free_carriers,_as_a_point_charge_in_the_film's_calculated_static_permittivity_eV": -0.3, "mean_seconds_for_one_hole_on_16_vCPUs,_with_the_last_two_starting_from_r²SCAN's_orbitals": {"the start in PBEsol": 300, "r²SCAN": 542, "LAK": 650, "HSE06": 3006}, "run_times": ["r²SCAN ground state, with core levels and field gradients, in VASP, 2 runs (168 to 169 atoms): 1,150 to 1,453 s each on 16 vCPUs (Intel Xeon).", "single points with a core hole in r²SCAN, then LAK, then HSE06, in VASP, 2 runs (169 atoms): 4,104 to 4,899 s each on 16 vCPUs (AMD EPYC, Intel Xeon).", "LAK ground state, with core levels and field gradients, in VASP (169 atoms): 1,117 s on 16 vCPUs (AMD EPYC).", "HSE06 ground state, with core levels and field gradients, in VASP (169 atoms): 3,328 s on 16 vCPUs (AMD EPYC)."]}